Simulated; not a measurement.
{"formula": "BaLaIrO6", "space_group": "P312", "property": "orbital make-up of the electronic states", "method": {"name": "r²SCAN, with Löwdin's projections of the states", "program": "our DFT code", "known_error": "In our tests on 61 crystals, our DFT code and VASP agreed within 0.05 eV on a centre and 1 point on a share nine times in ten, but another choice of orbitals often changes a share by 10 to 60% of itself, and typically moves a centre by 0.1 eV, or by 0.3 for an early metal's d and 0.7 for a metal's p."}, "notes": ["Our DFT code projects the states on free atoms' orbitals, made orthogonal by Löwdin's method, and our own script averages over energy, so counts and shares are approximate.", "A shell's centre is the mean energy of the middle 80% of its filled states, over all its element's atoms, and its marks are the means around their 10% and 90% points. Its count includes its share of the bonds, so a formally empty shell has one too.", "What a shell has below the lowest energy that is counted, as in the 2s bands of N, O and F, is left out, so its count can be short.", "Energies are from the Fermi level, and states are counted down to −12 eV, or −17 for Ba 5p. A shell may have gaps between its marks, so its centre is a mean and needn't be a level. Weight in a distant band can pull a mark far out, and the centre too.", "Densities of states are of both spins, and are converged to about 5%, except beside narrow peaks and in dips. Those at the Fermi level are averaged over about 0.1 eV, so beside a steep edge they take in its tail.", "The rest of the states lies in shells that aren't named, such as most elements' outer s, or in no orbital, as between the atoms. Most metals' empty p shells aren't projected on, so their neighbours' counts and shares take in part of that weight.", "The empty d shell of Ba is projected on for the shares, and not for the counts.", "The d shells of Ba and La are wide enough to take in part of the neighbours' states, so their weight in the filled states and at the Fermi level can be too high.", "The f shell of La is empty in the free atom, so its count is mixed in from other states, and its weight in the filled states and at the Fermi level depends much on the projection.", "These states are calculated without spin–orbit coupling, which would split Ba 5p and Ir 5d.", "The remaining notes are on the crystal's structure and ground state.", "Without a U, r²SCAN can turn an insulating oxide or halide with moments into a metal.", "The magnetic orders were compared without spin–orbit coupling, which is strong on Ir, and can change which is lowest.", "r²SCAN can give a metal moments that are too large, or that the real one lacks, and can choose the wrong order."], "caution": "The crystal's structure or ground state is in some doubt; see the notes after the results.", "values": {"filled_shells": {"Ba 5p": {"electrons_per_atom": 5.9, "centre_eV": -11.19, "lower_mark_eV": -11.3, "upper_mark_eV": -10.3}, "La 5d": {"electrons_per_atom": 1.1, "centre_eV": -3.25, "lower_mark_eV": -6.3, "upper_mark_eV": -1.2}, "La 4f": {"electrons_per_atom": 0.3, "centre_eV": -1.98, "lower_mark_eV": -4.7, "upper_mark_eV": -0.8}, "Ir 5d": {"electrons_per_atom": 5.8, "centre_eV": -5.7, "lower_mark_eV": -6.5, "upper_mark_eV": -1.5}, "O 2p": {"electrons_per_atom": 4.8, "centre_eV": -2.67, "lower_mark_eV": -5.9, "upper_mark_eV": -1.0}}, "states_at_the_fermi_level_per_eV_per_atom": 0.59, "mean_states_per_eV_per_atom_in_ranges_from_the_fermi_level": {"−1.5 to 0 eV": 0.6, "−0.3 to 0 eV": 0.63, "0 to 0.3 eV": 0.37, "0 to 1.5 eV": 0.3}, "shares_at_the_fermi_level_percent": {"O 2p": 59, "Ir 5d": 33, "Ba 5d": 2, "La 5d": 2, "La 4f": 1, "the rest": 3}, "states_at_the_fermi_level_per_eV_per_atom_of_its_element": {"Ba 5d": 0.12, "La 5d": 0.081, "La 4f": 0.046, "Ir 5d": 1.74, "O 2p": 0.53}}, "structure": {"cell": {"a": 5.789, "c": 5.401}, "sites": [["Ba", "1a", 0, 0, 0], ["La", "1d", "1/3", "2/3", 0.5], ["Ir", "1f", "2/3", "1/3", 0.5], ["O", "6l", 0.3999, 0.06, 0.7007]], "relaxed_in": "r²SCAN", "starting_structure": "a calculated one from the Alexandria database"}, "ground_state": {"method": "r²SCAN", "program": "our DFT code", "energy_above_hull_meV_per_atom": 157, "magnetic_order": "ferromagnetic"}, "notes_on_the_results": {"notes": ["Within 1.5 eV of the Fermi level the density of states, per eV and atom and averaged over about 0.1 eV, is highest (1.41) at −1.40 eV. It stays above half of that from −2.38 to −0.93 eV, which reaches beyond those 1.5 eV. Within 1.5 eV of the Fermi level it is lowest (0.000) at the upper end of that range.", "The remaining notes are on the crystal's structure and ground state.", "The Ir ions lie on a symmetry axis and, by a rough count from the net moment, may have their d level partly filled. Uniform strains that split it led to no clearly lower state, but no run started from a Jahn–Teller distortion that alternates from ion to ion. So r²SCAN could have missed a gap that needs such a distortion, or an order of the orbitals or charges."]}, "run_times": {"this_property": ["Our DFT code, r²SCAN single point with density of states, 2 runs (9 atoms, 7×7×7 k-mesh, 2,028-point k-mesh for the density of states, spin-polarised): 43 to 66 s each on 16 vCPUs (AMD EPYC).", "Of these, the runs added for the analysis of the shells (methods run: r²SCAN) used 18 vCPU-minutes.", "Of these, the runs added for the analysis of the Fermi level (methods run: r²SCAN) used 11 vCPU-minutes.", "A calculation may also rest on runs that weren't added for it."]}}